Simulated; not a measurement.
{"formula": "ScIn(PO4)2", "space_group": "I-4m2", "property": "Bader charges", "method": {"name": "r²SCAN, with Bader's analysis of the density", "program": "our DFT code", "known_error": "In our tests on over 100 crystals, our DFT code's and VASP's mean charges of an element differed by 0.01 e in the median, and by about 0.3 e at most, in perchlorates, where our DFT code's match a calculation with all the electrons."}, "notes": ["A Bader charge is not an oxidation state: in a salt it's usually smaller, and in an alloy it also counts how the atoms share the space.", "Our own script averages the atoms' charges, and gives any maximum of the density on a bond between two like atoms of a non-metal or metalloid to those atoms.", "The remaining notes are on the crystal's structure and ground state.", "The gap in r²SCAN is typically 20 to 30% too narrow, by our tests."], "values": {"mean_charges_e": {"Sc": 2.21, "In": 2.17, "P": 3.88, "O": -1.52}, "mean_basin_volumes_Å3": {"Sc": 8.2, "In": 10.4, "P": 2.7, "O": 13.1}}, "structure": {"cell": {"a": 6.642, "c": 5.847}, "sites": [["Sc", "2a", 0, 0, 0], ["In", "2c", 0, 0.5, 0.25], ["P", "2b", 0, 0, 0.5], ["P", "2d", 0, 0.5, 0.75], ["O", "8i", 0.177, 0, 0.6698], ["O", "8i", 0.319, 0, 0.0848]], "relaxed_in": "r²SCAN", "starting_structure": "a calculated one, made by putting other elements into a structure from the Materials Project or the Crystallography Open Database and relaxing it with the learned potential PET-OMat"}, "ground_state": {"method": "r²SCAN", "program": "our DFT code", "energy_above_hull_meV_per_atom": 17, "magnetic_order": "none"}, "run_times": {"this_property": ["Our DFT code, r²SCAN single point with Bader charges (12 atoms, 7×7×7 k-mesh): 16 s on 4 vCPUs (AMD EPYC)."]}}